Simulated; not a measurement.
{"formula": "C12H21NO2", "space_group": "P-1", "property": "orbital make-up of the electronic states", "method": {"name": "r²SCAN+rVV10, with Löwdin's projections of the states", "program": "our DFT code", "known_error": "In our tests on 61 crystals, our DFT code and VASP agreed within 0.05 eV on a centre and 1 point on a share nine times in ten, but another choice of orbitals often changes a share by 10 to 60% of itself, and typically moves a centre by 0.1 eV, or by 0.3 for an early metal's d and 0.7 for a metal's p."}, "notes": ["Our DFT code projects the states on free atoms' orbitals, made orthogonal by Löwdin's method, and our own script averages over energy, so counts and shares are approximate.", "A shell's centre is the mean energy of the middle 80% of its filled states, over all its element's atoms, and its marks are the means around their 10% and 90% points. Its count includes its share of the bonds, so a formally empty shell has one too.", "What a shell has below the lowest energy that is counted, as in the 2s bands of N, O and F, is left out, so its count can be short.", "Energies are from the valence-band top, and states are counted down to −12 eV. A shell may have gaps between its marks, so its centre is a mean and needn't be a level. Weight in a distant band can pull a mark far out, and the centre too.", "The shares of the highest filled and the lowest empty state are means over any states that are degenerate with them. Those within 0.3 eV can differ, since a flatter band nearby can outweigh that state.", "The rest of the states lies in shells that aren't named, such as most elements' outer s, or in no orbital, as between the atoms.", "The remaining notes are on the crystal's structure and ground state.", "In a crystal of molecules, the gap in r²SCAN+rVV10 was typically 35 to 45% narrower than by G₀W₀ in our tests."], "values": {"filled_shells": {"C 2p": {"electrons_per_atom": 3.0, "centre_eV": -3.96, "lower_mark_eV": -8.2, "upper_mark_eV": -1.3}, "H 1s": {"electrons_per_atom": 0.7, "centre_eV": -4.26, "lower_mark_eV": -9.3, "upper_mark_eV": -1.4}, "O 2p": {"electrons_per_atom": 4.5, "centre_eV": -3.7, "lower_mark_eV": -7.7, "upper_mark_eV": -0.1}, "N 2p": {"electrons_per_atom": 3.2, "centre_eV": -4.3, "lower_mark_eV": -8.0, "upper_mark_eV": -0.7}}, "shares_within_0.3_eV_of_the_valence_band_top_percent": {"O 2p": 63, "C 2p": 26, "H 1s": 5, "N 2p": 1, "the rest": 5}, "shares_within_0.3_eV_of_the_conduction_band_bottom_percent": {"C 2p": 42, "O 2p": 28, "N 2p": 24, "H 1s": 3, "the rest": 3}, "shares_of_the_highest_filled_state_percent": {"O 2p": 62, "C 2p": 26, "H 1s": 5, "N 2p": 2, "the rest": 5}, "shares_of_the_lowest_empty_state_percent": {"C 2p": 43, "O 2p": 27, "N 2p": 24, "H 1s": 3, "the rest": 3}}, "structure": {"cell": {"a": 5.369, "b": 8.069, "c": 13.737, "alpha": 96.32, "beta": 99.91, "gamma": 104.83}, "sites": [["C", "2i", 0.0427, 0.1022, 0.1478], ["C", "2i", 0.0836, 0.9397, 0.1835], ["C", "2i", 0.206, 0.3754, 0.0715], ["C", "2i", 0.2123, 0.1947, 0.0838], ["C", "2i", 0.258, 0.6701, 0.6076], ["C", "2i", 0.2577, 0.3983, 0.6871], ["C", "2i", 0.3041, 0.0937, 0.3627], ["C", "2i", 0.3374, 0.5037, 0.1692], ["C", "2i", 0.3284, 0.9831, 0.2688], ["C", "2i", 0.3626, 0.511, 0.6124], ["C", "2i", 0.3713, 0.4838, 0.7964], ["C", "2i", 0.4288, 0.8184, 0.5669], ["H", "2i", -0.0008, 0.3743, 0.0515], ["H", "2i", 0.0934, 0.1214, 0.7905], ["H", "2i", 0.042, 0.3689, 0.6723], ["H", "2i", 0.0589, 0.6289, 0.5609], ["H", "2i", 0.1037, 0.8497, 0.1217], ["H", "2i", 0.1721, 0.0116, 0.4019], ["H", "2i", 0.2081, 0.1926, 0.3415], ["H", "2i", 0.2354, 0.7198, 0.6818], ["H", "2i", 0.2275, 0.4637, 0.2267], ["H", "2i", 0.2596, 0.4114, 0.8454], ["H", "2i", 0.3029, 0.4153, 0.0109], ["H", "2i", 0.301, 0.2728, 0.6745], ["H", "2i", 0.3117, 0.4327, 0.5378], ["H", "2i", 0.3152, 0.6315, 0.1574], ["H", "2i", 0.3226, 0.9161, 0.5545], ["H", "2i", 0.3422, 0.6133, 0.8069], ["H", "2i", 0.3591, 0.8607, 0.2882], ["H", "2i", 0.4248, 0.9013, 0.0418], ["H", "2i", 0.4217, 0.4488, 0.3682], ["H", "2i", 0.4585, 0.7694, 0.4934], ["H", "2i", 0.5014, 0.0477, 0.2413], ["O", "2i", 0.1232, 0.8334, 0.8268], ["O", "2i", 0.493, 0.1891, 0.9808], ["N", "2i", 0.3465, 0.1067, 0.043]], "relaxed_in": "r²SCAN+rVV10", "starting_structure": "a measured one from the Crystallography Open Database"}, "ground_state": {"method": "r²SCAN+rVV10", "program": "our DFT code", "energy_above_hull_meV_per_atom": 152, "magnetic_order": "none"}, "notes_on_the_results": {"notes": ["The remaining notes are on the crystal's structure and ground state.", "Its volume ends 5% smaller than in the measured structure from which it began. The calculation leaves out thermal and zero-point expansion."]}, "run_times": {"this_property": ["Our DFT code, r²SCAN+rVV10 single point with density of states (72 atoms, 60 k-points, 440-point k-mesh for the density of states): 2.3 min on 16 vCPUs (AMD EPYC)."]}}